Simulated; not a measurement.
{"formula": "BaB2S4", "space_group": "R-3c", "property": "lattice thermal conductivity", "of": {"temperature_K": 300}, "method": {"name": "the phonons' Boltzmann equation by relaxation times, with three-phonon and isotope scattering, and wave-like tunnelling between branches, on forces from r²SCAN+rVV10", "program": "The DFT code and phono3py 4.13, with our own scripts for the force constants", "known_error": "In our tests near 300 K, some in PBEsol, crystals that were too anharmonic for this method or had imaginary modes came out at 0.3 to 4 times the measured value."}, "notes": ["The crystal is taken as perfectly ordered, and any mixing of its elements on one kind of site, as in a solid solution, would usually lower the conductivity, and greatly if their masses differ widely.", "An element's sites are numbered in the order in which the structure lists them.", "Wavevectors q are in the reciprocal axes of the conventional cell.", "The remaining notes are on the crystal's structure and ground state.", "The gap in r²SCAN+rVV10 is typically 20 to 30% too narrow, by our tests."], "caution": "Some of these results are doubtful; see the notes after them.", "structure": {"cell": {"a": 8.822, "c": 44.863}, "sites": [["Ba", "6a", 0, 0, 0.25], ["Ba", "12c", 0, 0, 0.1506], ["B", "36f", 0.0314, 0.2129, 0.4597], ["S", "36f", 0.0332, 0.2269, 0.5422], ["S", "36f", 0.0374, 0.2796, 0.7971]], "relaxed_in": "r²SCAN+rVV10", "starting_structure": "a calculated one from the Open Quantum Materials Database"}, "values": {"conductivity_W_per_m_K": null}, "ground_state": {"method": "r²SCAN+rVV10", "program": "dft", "energy_above_hull_meV_per_atom": 32, "magnetic_order": "none"}, "notes_on_the_results": {"notes": ["The conductivity isn't settled, since the fitted force constants give imaginary phonons, among them one of 3i cm⁻¹ at q = (1/12, 1/12, 0) (in the Brillouin zone of R-3c), moving the atoms mostly along c, with 49% of its kinetic energy on Ba (33% on Ba2 and 16% on Ba1) and 45% on S (23% on S2 and 22% on S1), which may be the fit's error or a real instability.", "With the imaginary modes simply left out, phono3py gives 0.60 W/(m K) at 300 K, as a mean over directions, with principal values from 0.49 to 0.66. That is by relaxation times and tunnelling, and without four-phonon scattering. It may be far off, and counts as no value. In our test in DFT, five real crystals with modes of up to 110i cm⁻¹ came out at 0.3 to 1.9 times their measured conductivities.", "In its harmonic spectrum, by frozen waves, a mode at Γ or on the zone's boundary is too soft, beside the calculation's noise, to be sure of its frequency or that it's real.", "The remaining notes are on the crystal's structure and ground state.", "The crystal lies 32 meV per atom above another structure of this formula, a measured one (COD 1510637) in space group Cc."]}, "run_times": {"this_property": ["Drawing of randomly displaced supercells: 4 s on 4 vCPUs (AMD EPYC).", "r²SCAN+rVV10 single point, 38 runs: from 10 s (168 atoms, 1 k-point) to 2.2 min (210 atoms, 2×2×2 k-mesh) on 16 vCPUs, summing to 27 min.", "r²SCAN DFPT permittivity and Born charges with their ground state (42 atoms, 16 k-points, further k-points of its own for the field's response): 40 s on 16 vCPUs (Intel Xeon).", "phono3py, harmonic phonons, after a fit of force constants to given forces (42 atoms, 147 q-points): 91 s on 16 vCPUs (AMD EPYC).", "phono3py, phonon Boltzmann transport by relaxation times with three-phonon scattering, after a fit of force constants to given forces (42 atoms, 147 q-points): 3.9 min on 16 vCPUs (AMD EPYC).", "Together these used 8.7 vCPU-hours."]}}